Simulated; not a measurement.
{"formula": "Sc2Ir2O7", "space_group": "Fd-3m", "property": "electric field gradients and quadrupole couplings", "method": {"name": "r²SCAN", "program": "dft", "known_error": "These runs use the DFT code's usual PAW data, as the ground state did."}, "notes": ["The gradients are for atoms at rest. Vzz is the tensor's principal value of largest size. A coupling is the size of eQVzz/h, for the isotope's tabulated quadrupole moment Q (Stone, IAEA, INDC(NDS)-0833, 2021). A site's number counts its element's sites in the structure's order.", "Spin–orbit coupling is left out, which can move the gradients at and beside Ir. In our tests it moved some heavy elements' by next to nothing, and Bi's in Bi₂Se₃ by over half.", "The gradients are those of the magnetic state, whose order, uneven filling of the orbitals or slight distortion can give a site a gradient or an asymmetry that the structure's symmetry forbids. Where it makes a site's atoms differ, the largest is given. An NQR line leaves out the hyperfine field of that order, which would split it.", "The gradient at Ir depends on how its open d shell is filled, which spin–orbit coupling, left out here, can change. In our tests on four salts of Fe with nearly degenerate d orbitals, the splittings were mostly 1.6 to 3 times too large.", "The remaining notes are on the crystal's structure and ground state.", "Without a U, r²SCAN can turn an insulating oxide or halide with moments into a metal.", "The magnetic orders were compared without spin–orbit coupling, which is strong on Ir, and can change which is lowest.", "r²SCAN can give a metal moments that are too large, or that the real one lacks, and can choose the wrong order."], "caution": "Some of these results are doubtful; see the notes after them.", "values": {"sites": {"Sc": {"Vzz_1e21_V_per_m2": -4.3, "asymmetry": 0.0, "isotope": "45Sc", "quadrupole_coupling_size_MHz": 22.8, "highest_NQR_line_MHz": 4.9}, "Ir": {"Vzz_1e21_V_per_m2": -6.51, "asymmetry": 0.0, "Vzz_axis": "along ⟨111⟩", "isotope": "191Ir", "quadrupole_coupling_size_MHz": 128, "highest_NQR_line_MHz": 64.2}, "O1": {"Vzz_1e21_V_per_m2": 0.0}, "O2": {"Vzz_1e21_V_per_m2": 6.1, "asymmetry": 0.9, "isotope": "17O", "quadrupole_coupling_size_MHz": 3.77, "highest_NQR_line_MHz": 1.02}}}, "structure": {"origin_choice": 2, "cell": {"a": 9.855}, "sites": [["Sc", "16c", 0, 0, 0], ["Ir", "16d", 0.5, 0.5, 0.5], ["O", "8a", 0.125, 0.125, 0.125], ["O", "48f", 0.4046, 0.125, 0.125]], "relaxed_in": "r²SCAN", "starting_structure": "a calculated one from the Alexandria database"}, "ground_state": {"method": "r²SCAN", "program": "dft", "energy_above_hull_meV_per_atom": 87, "magnetic_order": "ferromagnetic"}, "notes_on_the_results": {"notes": ["Among the atoms of Ir, Vzz lies along 4 different directions.", "By Löwdin's projections in the DFT code, Ir's d orbitals hold 7.01 electrons, and dxy + dx²−y² − (dxz + dyz)/2 − dz² is −0.55, with z along the axis of Vzz. These counts move charge from anions to cations, so they compare only between sites with like neighbours, and to about 0.03 electron. A positive imbalance makes Vzz more positive, but uneven p orbitals, which aren't counted, often outweigh it.", "The gradient at Ir is less sure than the known error says.", "At Sc and O2, a coarser mesh of k-points may change the gradient by up to a quarter, or by 0.04 × 10²¹ V/m² where it is small.", "Where the asymmetry is near 1, Vzz's sign and axis say little.", "The remaining notes are on the crystal's structure and ground state.", "The Ir ions lie on a symmetry axis and, by a rough count from the net moment, may have their d level partly filled, and no run started from a Jahn–Teller distortion that alternates from ion to ion. So r²SCAN could have missed a gap that needs such a distortion, or an order of the orbitals or charges."]}, "run_times": {"this_property": ["r²SCAN single point with electric field gradients (22 atoms, 9×9×9 k-mesh, spin-polarised): 90 s on 4 vCPUs (Intel Xeon).", "r²SCAN single point with electric field gradients on a coarser k-mesh as a check (22 atoms, 7×7×7 k-mesh, spin-polarised): 57 s on 4 vCPUs (Intel Xeon).", "r²SCAN single point (22 atoms, 8×8×8 k-mesh, spin-polarised): 24 s on 16 vCPUs (AMD EPYC).", "Together these used 16 vCPU-minutes."]}}